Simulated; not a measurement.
{"formula": "DyIBr2", "space_group": "C2/m", "property": "band gap", "method": {"name": "HSE06, without phonons or spin–orbit coupling, but for the values that name the coupling", "program": "our DFT code"}, "notes": ["HSE06's band edges were sought on its k-mesh, at points where the ground state's bands lie at or near their edges, and where its own levels pointed to a narrower gap. So a place that symmetry doesn't fix is usually taken from those bands, and is only rough.", "Real 4f levels can lie within the gap, and absorb light below it.", "Coordinates of k are in the reciprocal axes of the conventional cell.", "The remaining notes are on the crystal's structure and ground state.", "Dy is calculated as trivalent, with its 4f electrons held in the core, so their moment and levels are left out. Its PAW file is pslibrary's, regenerated with an added f projector that was set by agreement with VASP.", "The ground state's values with spin–orbit coupling are our DFT code's without it, plus the changes that VASP finds in r²SCAN, since our DFT code can't add it with our PAW files that hold 4f electrons in the core."], "caution": "The crystal's structure or ground state is in some doubt; see the notes after the results.", "structure": {"cell": {"a": 7.051, "b": 12.823, "c": 6.865, "beta": 106.65}, "sites": [["Dy", "4g", 0, 0.1687, 0], ["I", "4i", 0.2358, 0, 0.2688], ["Br", "8j", 0.2566, 0.1807, 0.7582]], "relaxed_in": "r²SCAN+rVV10", "starting_structure": "a calculated one, made by putting other elements into a structure from the Materials Project or the Crystallography Open Database and relaxing it with the learned potential PET-OMat"}, "values": {"band_gap_eV": 4.16, "gap_type": "indirect", "valence_top_at": "Γ", "conduction_bottom_at": "zone-boundary point k = (0, 1, 0)", "least_direct_gap_eV": 4.41, "least_direct_gap_at": "near k = (0.06, 1, 0.03)", "band_gap_with_spin_orbit_eV": 3.92, "least_direct_gap_with_spin_orbit_eV": 4.28}, "ground_state": {"method": "r²SCAN+rVV10", "program": "our DFT code", "energy_above_hull_meV_per_atom": 4, "band_gap_eV": 3.56, "band_gap_with_spin_orbit_eV": 3.32, "magnetic_order_without_4f_moments": "none"}, "notes_on_the_results": {"notes": ["The gap with spin–orbit coupling is HSE06's, less the 0.24 eV that the coupling takes from the gap in VASP's r²SCAN on this structure. That is only an estimate, and may be too wide, since VASP's band edges weren't searched for. The least direct gap with it is estimated in the same way. The coupling can't be added in our DFT code, since our PAW files with 4f electrons in the core are only scalar-relativistic.", "The remaining notes are on the crystal's structure and ground state.", "The ground state's band edges weren't searched for again with spin–orbit coupling, so its gap with that may be too wide."], "on_the_method": {"known_error": "In our tests on ten ionic halides to which it gave 4 to 6 eV, HSE06 was 1.1 to 2.6 eV narrower than the measured band gap."}}, "run_times": {"this_property": ["Our DFT code, HSE06 single point with band energies (8 atoms, 3×3×3 k-mesh, bands at 8 k-points): 1.9 min on 16 vCPUs (Intel Xeon)."]}}